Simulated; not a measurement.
{"formula": "La5CuIn4", "space_group": "P4/mmm", "property": "magnetic ground state among collinear orders", "method": {"name": "r²SCAN", "program": "dft", "known_error": "On metals with no moment on V to Ni or in an f shell in our tests, it told rightly whether a magnet has a net moment or is an antiferromagnet in 4 of 7, gave moments to 7 of 18 that have no magnetic order, and made weak magnets' moments several times too large. Its competing phases and elements may have used any of our builds. Put on one zero, their energies agreed within 0.13 meV per atom in nine of ten, but about one magnetic run in fifty ended in another state."}, "notes": ["The moments are spins alone, and a site's is that within a sphere whose radius is about 0.4 of its atom's shortest bond.", "A label such as La1 counts that element's sites, in the structure's order.", "The polarisation is averaged over about 0.1 eV."], "caution": "Some of these results are doubtful; see the notes after them.", "values": {"magnetic_order": "ferrimagnetic", "kind_of_order_is_decided_in_this_method": false, "net_moment_μB_per_formula_unit": 0.29, "magnetisation_T": 0.012, "site_moments_μB": {"La1": 0.13, "La2": -0.09, "La3": 0.08}, "spin_polarisation_at_fermi_level_percent": 5, "list_of_orders": [{"order": "weak moments", "energy_meV_per_magnetic_atom": 0}, {"order": "no moments", "energy_meV_per_magnetic_atom": 1.1}]}, "structure": {"cell": {"a": 3.722, "c": 21.295}, "sites": [["La", "1a", 0, 0, 0], ["La", "2g", 0, 0, 0.2086], ["La", "2g", 0, 0, 0.4169], ["Cu", "1d", 0.5, 0.5, 0.5], ["In", "2h", 0.5, 0.5, 0.1047], ["In", "2h", 0.5, 0.5, 0.3139]], "relaxed_in": "r²SCAN", "starting_structure": "a calculated one from the Alexandria database"}, "ground_state": {"method": "r²SCAN", "program": "dft", "energy_above_hull_meV_per_atom": 38}, "notes_on_the_results": {"notes": ["By their coarse meshes of k-points, the list's energies can be several meV off.", "The magnetic order is undecided, since the lowest states are too close to rank with confidence. The values are for one of them. Spins are parallel out to 3.72 Å, and opposed in all of the La2–La3 pairs at 4.44 Å and in all of the La1–La2 pairs at 4.44 Å. DFT often gives a metal weak moments that the real one lacks, so this one's may not be real.", "No state is clearly lower than this one, of those found from nine collinear starts. The list's distances and energies, per La, are from rougher runs with fewer k-points, on the structure relaxed from parallel spins. With the full k-points, and relaxed only where that promised a gain, the best other state whose large spins aren't parallel, which has no moments, lies 1.8 meV per La higher. One rougher run, whose opposed spins are slight within the atomic spheres, ended 0.6 meV per La above parallel spins, and isn't counted among the other states."]}}